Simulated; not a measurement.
{"formula": "Mn", "space_group": "Cmcm", "property": "Bader charges", "method": {"name": "r²SCAN, with Bader's analysis of the density", "program": "our DFT code", "known_error": "In our tests on over 100 crystals, our DFT code's and VASP's mean charges of an element differed by 0.01 e in the median, and by about 0.3 e at most, in perchlorates, where our DFT code's match a calculation with all the electrons."}, "notes": ["Sites are numbered by element in the order of the structure's list, and are given only where an element's atoms differ by 0.05 e or more.", "A Bader charge is not an oxidation state: in a salt it's usually smaller, and in an alloy it also counts how the atoms share the space.", "Our own script averages the atoms' charges, and gives any maximum of the density on a bond between two like atoms of a non-metal or metalloid to those atoms.", "Electrons between the atoms, as in an electride, count as an atom's unless the density has a maximum there.", "The remaining notes are on the crystal's structure and ground state.", "r²SCAN can give a metal moments that are too large, or that the real one lacks, and can choose the wrong order.", "r²SCAN's large moments on Mn made several metals' volumes over 5% too large in our tests."], "structure": {"cell": {"a": 2.761, "b": 10.148, "c": 8.542}, "sites": [["Mn", "4c", 0, 0.0243, 0.25], ["Mn", "4c", 0, 0.7496, 0.25], ["Mn", "8f", 0, 0.3691, 0.0313]], "relaxed_in": "r²SCAN", "starting_structure": "a calculated one from the Alexandria database"}, "values": {"mean_charges_e": {"Mn": 0.0}, "charges_of_unlike_sites_e": {"Mn1": 0.04, "Mn2": -0.09, "Mn3": 0.03}, "mean_basin_volumes_Å3": {"Mn": 15.0}}, "ground_state": {"method": "r²SCAN", "program": "our DFT code", "energy_above_hull_meV_per_atom": 84, "magnetic_order": "antiferromagnetic"}, "notes_on_the_results": {"notes": ["The remaining notes are on the crystal's structure and ground state.", "Another structure of this formula, in space group Im-3m, lies 84 meV per atom below the crystal."]}, "run_times": {"this_property": ["Our DFT code, r²SCAN single point with Bader charges (16 atoms, 360 k-points, spin-polarised): 51 s on 16 vCPUs (AMD EPYC)."]}}